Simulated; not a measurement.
{"formula": "Tl2BiSbS4", "space_group": "Imma", "property": "relaxed structure and formation energy", "method": {"name": "r²SCAN+rVV10", "program": "dft"}, "notes": ["A learned potential took the relaxation's first steps, and DFT finished it. No distortion of lower symmetry was looked for, except any that an order of spins or orbitals brings, so the crystal may be unstable against one.", "The values with spin–orbit coupling rest on a further run, with no atom moved. All the others leave it out. In our tests on four compounds of Pb, formation energies lay 0.12 eV per atom below measured enthalpies on average without the coupling, and 0.03 below with it.", "The hull is built from a list of measured and predicted phases of these elements, in the same method. Most of those were relaxed by a learned potential and then loosely by DFT, which in a few left the potential's cell as it was.", "Without spin–orbit coupling, which lowers free atoms of Tl, Pb, Bi and Po, the cohesive energy is too high.", "A label such as Tl1 counts that element's sites, in the structure's order.", "Our list of phases has no other structure of this formula, so none was compared."], "caution": "Some of these results are doubtful; see the notes after them.", "values": {"formation_energy_eV_per_atom": -0.415, "energy_above_hull_meV_per_atom": 45, "cohesive_energy_eV_per_atom": 3.21, "band_gap_eV": 0.0, "states_at_fermi_level_per_eV_per_atom": 0.008, "unenhanced_sommerfeld_coefficient_mJ_per_K2_per_mol_of_atoms": 0.019, "density_g_per_cm3": 6.97, "volume_Å3_per_atom": 25.83, "magnetic_order": "none", "formation_energy_with_spin_orbit_eV_per_atom": -0.341, "band_gap_with_spin_orbit_eV": 0.0, "states_at_fermi_level_with_spin_orbit_per_eV_per_atom": 0.02, "dimensions_of_bonding": 3, "is_polar": false, "nearest_neighbours_Å": {"Sb–S": 2.8, "Bi–S": 2.85, "Tl–S": 3.08}, "neighbours": {"Tl1": "6 S at 3.08 Å [TlS₆ octahedron, angles 84 to 96°]", "Tl2": "6 S at 3.12 Å [TlS₆ octahedron, angles 84 to 96°]", "Bi": "6 S at 2.85 Å [BiS₆ octahedron, angles 83 to 97°]", "Sb": "6 S at 2.80 Å [SbS₆ octahedron, angles 84 to 96°]", "S1": "2 Sb at 2.80 Å, 1 Bi at 2.85 Å and 3 Tl (1 at 3.08 and 2 at 3.12 Å)", "S2": "1 Sb at 2.80 Å, 2 Bi at 2.85 Å and 3 Tl (2 at 3.08 and 1 at 3.12 Å)"}, "lowest_mixture_of_other_formulas": [{"formula": "TlBiS2", "space_group": "R-3m", "share_of_atoms": 0.5, "formation_energy_eV_per_atom": -0.502, "structure_is_from": "the Materials Project"}, {"formula": "TlSbS2", "space_group": "P-1", "share_of_atoms": 0.5, "formation_energy_eV_per_atom": -0.419}], "energy_above_that_mixture_meV_per_atom": 45}, "structure": {"cell": {"a": 8.311, "b": 8.411, "c": 11.825}, "sites": [["Tl", "4a", 0, 0, 0], ["Tl", "4c", 0.25, 0.25, 0.25], ["Bi", "4b", 0, 0, 0.5], ["Sb", "4d", 0.25, 0.25, 0.75], ["S", "8h", 0, 0.0268, 0.7402], ["S", "8i", 0.2301, 0.25, 0.5137]], "relaxed_in": "r²SCAN+rVV10", "before_relaxation": {"source": "a calculated one from the Alexandria database", "space_group": "Imma", "cell": {"a": 8.412, "b": 8.502, "c": 11.96}, "sites": [["Tl", "4a", 0, 0, 0], ["Tl", "4c", 0.25, 0.25, 0.25], ["Bi", "4b", 0, 0, 0.5], ["Sb", "4d", 0.25, 0.25, 0.75], ["S", "8h", 0, 0.0284, 0.7396], ["S", "8i", 0.2286, 0.25, 0.5146]]}}, "notes_on_the_results": {"notes": ["The states at the Fermi level are averaged over about 0.1 eV. The mesh of k-points doesn't resolve so few, so they and the Sommerfeld coefficient are only rough.", "Through its 6 S, Tl1 shares edges with 6 Tl, 2 Bi and 4 Sb, and corners with 6 Bi. Through its 6 S, Tl2 shares edges with 6 Tl, 4 Bi and 2 Sb, and corners with 6 Sb. Through its 6 S, Bi shares edges with 6 Tl, 2 Bi and 4 Sb, and corners with 6 Tl. Through its 6 S, Sb shares edges with 6 Tl, 4 Bi and 2 Sb, and corners with 6 Tl.", "The formation energy is relative to hcp Tl, rhombohedral Bi, rhombohedral Sb and orthorhombic S₈.", "No moments survive from a start with parallel spins.", "Any gap is under 0.05 eV, as the valence and conduction bands touch or nearly do.", "With spin–orbit coupling it has no gap, as the valence and conduction bands overlap by at least 0.14 eV. Without it there is none, as they touch.", "Its bands, in r²SCAN+rVV10, touch or overlap only slightly, and that functional can close a real gap."], "on_the_method": {"known_error": "On compounds with a large volume per atom in our tests, it missed measured formation enthalpies by 0.06 eV per atom and volumes by 1.7% on average. Its competing phases and elements may have used any of our builds. Put on one zero, their energies agreed within 0.13 meV per atom in nine of ten, but about one magnetic run in fifty ended in another state."}}, "run_times": {"relaxation_and_ground_state": ["The learned potential PET-MAD, first guess at the structure, which DFT may not use (16 atoms): 8 s on 4 vCPUs (AMD EPYC).", "r²SCAN+rVV10 single point, 2 runs (16 atoms): 15 s (72 k-points, light settings) and 19 s (3×3×3 k-mesh, spin-polarised) on 4 vCPUs (Intel Xeon).", "r²SCAN+rVV10 single point (16 atoms, 72 k-points, spin-polarised, light settings): 5 s on 16 vCPUs (AMD EPYC).", "r²SCAN+rVV10 relaxation, 2 runs (16 atoms): 9 s (6×6×6 k-mesh, 2 steps) and 25 s (5×5×5 k-mesh, 6 steps) on 16 vCPUs.", "r²SCAN+rVV10 single point with band energies, 3 runs (16 atoms, 5×5×5 k-mesh): from 9 s (bands at 95 k-points) to 11 s (bands at 7 k-points) on 16 vCPUs, summing to 29 s.", "r²SCAN+rVV10 single point with density of states (16 atoms, 48 k-points, 384-point k-mesh for the density of states): 12 s on 16 vCPUs (AMD EPYC).", "r²SCAN+rVV10+SOC single point with density of states (16 atoms, 48 k-points, 384-point k-mesh for the density of states): 2.8 min on 16 vCPUs (Intel Xeon).", "r²SCAN+rVV10+SOC single point with band energies, 2 runs (16 atoms, 48 k-points): 17 s (bands at 11 k-points) and 32 s (with a search for the band edges over many further k-points) on 16 vCPUs (Intel Xeon).", "Together these used 81 vCPU-minutes."]}}